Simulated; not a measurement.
{"formula": "OsSi2", "space_group": "Cmce", "property": "relaxed structure and formation energy", "method": {"name": "r²SCAN", "program": "our DFT code", "known_error": "On alloys and other crystals with few anions or none in our tests, it missed measured formation enthalpies by 0.05 eV per atom and volumes by 1.5% on average. Its competing phases and elements may have used one too. Put on one zero, their energies agreed within 0.13 meV per atom in nine of ten, but about one magnetic run in fifty ended in another state."}, "notes": ["A learned potential took the relaxation's first steps, and DFT finished it. No distortion of lower symmetry was looked for, except any that an order of spins or orbitals brings, so the crystal may be unstable against one.", "The values with spin–orbit coupling rest on a further run, with no atom moved. All the others leave it out. In our tests on six compounds, our DFT code and VASP differed by 0.01 eV per atom on average in the coupling's effect on the formation energy.", "The hull is built from a list of measured and predicted phases of these elements, in the same method. Most of those were relaxed by a learned potential and then loosely by DFT, which in a few left the potential's cell as it was.", "In our tests the cohesive energies of 22 transition metals missed by 0.4 eV per atom on average, and a compound carries its elements' errors in proportion.", "A label such as Os1 counts that element's sites, in the structure's order.", "The formation energy is relative to hcp Os and diamond Si.", "In an intermetallic compound, boride, carbide or silicide of a transition metal, the gap in r²SCAN can be too wide as well as too narrow."], "structure": {"cell": {"a": 10.17, "b": 8.108, "c": 8.222}, "sites": [["Os", "8d", 0.2155, 0, 0], ["Os", "8f", 0, 0.189, 0.1828], ["Si", "16g", 0.127, 0.0519, 0.7247], ["Si", "16g", 0.1279, 0.2225, 0.4423]], "relaxed_in": "r²SCAN", "before_relaxation": {"source": "a calculated one from the Materials Project", "space_group": "Cmce", "cell": {"a": 10.179, "b": 8.109, "c": 8.223}, "sites": [["Os", "8d", 0.2159, 0, 0], ["Os", "8f", 0, 0.1892, 0.1829], ["Si", "16g", 0.127, 0.0518, 0.7248], ["Si", "16g", 0.1279, 0.2227, 0.4423]]}}, "values": {"formation_energy_eV_per_atom": -0.48, "energy_above_hull_meV_per_atom": 0, "cohesive_energy_eV_per_atom": 6.3, "band_gap_eV": 1.1, "gap_is_direct": false, "least_direct_gap_eV": 1.21, "density_g_per_cm3": 9.66, "volume_Å3_per_atom": 14.12, "magnetic_order": "none", "formation_energy_with_spin_orbit_eV_per_atom": -0.464, "band_gap_with_spin_orbit_eV": 1.08, "least_direct_gap_with_spin_orbit_eV": 1.23, "dimensions_of_bonding": 3, "is_polar": false, "nearest_neighbours_Å": {"Os–Si": 2.45}, "neighbours": {"Os1": "8 Si (2 at 2.45, 4 at 2.47 and 2 at 2.48 Å) and 2 Os at 3.07 Å", "Os2": "8 Si at 2.46 to 2.51 Å and 2 Os at 3.07 Å", "Si1": "4 Os at 2.46 to 2.49 Å and 5 Si at 2.54 to 2.70 Å", "Si2": "4 Os (1 at 2.45, 2 at 2.47 and 1 at 2.51 Å) and 5 Si at 2.56 to 2.70 Å"}, "lowest_mixture_of_other_formulas": [{"formula": "Os2Si3", "space_group": "Pbcn", "share_of_atoms": 0.833, "formation_energy_eV_per_atom": -0.449, "structure_is_from": "the Materials Project"}, {"formula": "Si", "share_of_atoms": 0.167}], "energy_above_that_mixture_meV_per_atom": -105}, "measured": ["Measured: band gap 1.4 eV (orthorhombic).", "Measured: band gap 1.4 eV (thermal activation of high-temperature resistivity).", "Measured: density 9.66 g/cm³ (orthorhombic).", "Measured: density 9.66 g/cm³ (orthorhombic, X-ray density, X-ray diffraction).", "Measured: formation enthalpy -114.7 kJ/mol.", "Measured: formation enthalpy -24.6 kcal/mol (298 K)."], "notes_on_the_results": {"notes": ["Learned potentials relaxed some other structures of this formula and put them higher, and DFT didn't calculate them. The nearest is in space group C2/m, and is estimated to lie about 60 meV per atom higher.", "The relaxed crystal is itself among the listed phases, one from the Materials Project, and the Materials Project or the COD lists a sample in its space group.", "No moments survive from a start with parallel spins.", "The band gap is indirect, from a point near k = (0, 0, 0.32) to Γ. At their nearest, the two edges' k-points lie 0.25 Å⁻¹ apart. The least direct gap lies at the zone-boundary point k = (1, 0, 0). Here k is in the reciprocal axes of the conventional cell."]}, "run_times": {"relaxation_and_ground_state": ["The learned potential PET-MAD, first guess at the structure, which DFT may not use (24 atoms): 17 s on 4 vCPUs (AMD EPYC).", "Our DFT code, r²SCAN single point, 2 runs (24 atoms): 11 s (16 k-points) and 24 s (32 k-points, spin-polarised) on 4 vCPUs (AMD EPYC).", "Our DFT code, r²SCAN single point (24 atoms, 128 k-points): 10 s on 16 vCPUs (AMD EPYC).", "Our DFT code, r²SCAN relaxation (24 atoms, 32 k-points, 6 steps): 11 s on 16 vCPUs (AMD EPYC).", "Our DFT code, r²SCAN single point with band energies (24 atoms, 32 k-points, bands at 59 k-points): 13 s on 16 vCPUs (AMD EPYC).", "Our DFT code, r²SCAN single point with band energies, 2 runs (24 atoms, 32 k-points): 10 s (bands at 7 k-points) and 15 s (bands at 16 k-points) on 4 vCPUs (AMD EPYC).", "Our DFT code, r²SCAN+SOC single point with band energies (24 atoms, 16 k-points, bands at 11 k-points): 14 s on 16 vCPUs (AMD EPYC).", "Together these used 18 vCPU-minutes."]}}